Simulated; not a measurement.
{"formula": "CuAl", "space_group": "Pnma", "property": "surface energy and work function", "of": {"face": "(0 1 0)", "termination": "CuAl, with CuAl at 2.04 Å beneath it as cut"}, "method": {"name": "r²SCAN on a slab", "program": "dft", "known_error": "In our r²SCAN tests, work functions were 0.2 eV too low on average and up to 0.7 (37 faces of 16 crystals), and five elements' mean surface energies within 21% of measurement; compounds' are untested."}, "notes": ["The surface stress is rough: in our test on one face of a metal, it went from 0.8 to 1.9 N/m with the mesh and the thickness.", "The cut breaks 30.6 Cu–Al (2.51 to 2.59 Å), 7.7 Al–Al (2.87 Å) and 7.7 Cu–Cu (2.56 Å) bonds per nm², for the two new faces together.", "The slab is bare and stoichiometric. A learned potential (PET-OMat) chose its cut and starting positions, from which r²SCAN relaxed it. A reconstruction may have been missed, and no other thickness was tried."], "caution": "The crystal's structure or ground state is in some doubt; see the notes after the results.", "values": {"surface_energy_J_per_m2": 1.35, "work_function_eV": 4.7, "tensile_surface_stress_averaged_over_directions_N_per_m": 3.7, "outer_atoms_move_out_from_slab_middle_A": {"Cu": 0.03, "Al": 0.06}}, "structure": {"cell": {"a": 5.146, "b": 4.07, "c": 5.08}, "sites": [["Cu", "4c", 0.0423, 0.25, 0.1472], ["Al", "4c", 0.1464, 0.25, 0.634]], "relaxed_in": "r²SCAN", "starting_structure": "a calculated one from the Alexandria database", "slab": {"atoms": 24, "thickness_A": 12.2, "surface_cell": {"a": 5.08, "b": 5.15, "gamma": 90.0}}}, "ground_state": {"method": "r²SCAN", "program": "dft", "energy_above_hull_meV_per_atom": 31, "magnetic_order": "none"}, "notes_on_the_results": {"notes": ["The remaining notes are on the crystal's structure and ground state.", "The crystal lies 31 meV per atom above another structure of this formula, a measured one (COD 9017528) in space group C2/m."]}, "run_times": {"this_property": ["The learned potential PET-OMat, first guess at the structure, which DFT may not use (8 atoms): 14 s on 4 vCPUs (AMD EPYC).", "The learned potential PET-OMat, screening and relaxations of candidate slabs, 3 runs (at most 112 atoms): from 35 s (1 face) to 3.1 min (13 faces) on 16 vCPUs (Intel Xeon), summing to 4.5 min.", "r²SCAN relaxation in a fixed cell, 3 runs (24 atoms, cell with vacuum): from 18 s (56 k-points, 3 steps) to 49 s (72 k-points, 5 steps) on 16 vCPUs (AMD EPYC), summing to 86 s.", "r²SCAN single point, 6 runs: from 9 s (8 atoms, 2,002 k-points) to 54 s (24 atoms, 154 k-points, cell with vacuum) on 16 vCPUs (AMD EPYC), summing to 2.4 min.", "Together these used 2.2 vCPU-hours.", "These runs were for 3 cuts of its faces together."]}}